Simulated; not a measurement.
{"formula": "BaCa2Ag2In2", "space_group": "R-3m", "property": "optical response and colour of a metal", "method": {"name": "r²SCAN", "program": "dft", "known_error": "In our tests on 21 metals, its reflectance near 633 nm missed the measured one by 4 percentage points in the median, but by 19 to 28 in copper, TiN and AuAl₂, and in an earlier test by 38 in VN."}, "notes": ["The spectrum is that of independent particles, without local fields or spin–orbit coupling. The free electrons' damping isn't calculated, but taken as 0.1 eV. The transitions between bands are smeared by 0.1 eV, and their lifetimes, which would smooth peaks and dips, are left out.", "A reflectance is a flat surface's at normal incidence, and the colour is that of its mirror reflection in daylight. They and ε are means over polarisations. The film is free-standing and has that mean ε, and the sunlight is AM1.5G. The sphere is far smaller than the wavelength, and a value for a range is a mean over photon energy. The dip is the lowest clear local minimum from 390 to 750 nm, and its place is only rough.", "r²SCAN puts the filled d bands of Ag too high, so any transitions from them begin too low, in a true metal by some tenths of an eV.", "The lowest plasmon is taken as the first energy at which ε₁ rises through zero with an ε₂ under 2, or under 5 if that zero is sharp. The strongest peak of energy loss can lie far higher. Over 8 eV ε₁ often grazes zero, so the plasmon can be many eV wide, and another zero could have counted. Its energy hasn't been tested against measurement."], "values": {"unscreened_plasma_energy_of_free_electrons_eV": 3.38, "least_unscreened_plasma_energy_over_polarisations_eV": 0.99, "polarisation_of_plasmon_and_onset": "across c", "lowest_plasmon_eV": 9.32, "interband_onset_eV": null, "reflectance_percent": {"450 nm": 38, "550 nm": 62, "633 nm": 64, "650 nm": 64}, "permittivity_at_633_nm": {"ε1": -6.6, "ε2": 13}, "dip_in_reflectance": {"wavelength_nm": 440, "reflectance_percent": 35}, "interband_ε2": {"0.5 eV": 33, "0.75 eV": 23, "1 eV": 19, "1.25 eV": 18, "1.5 eV": 19, "2 eV": 13, "3 eV": 8.5, "5 eV": 4.0}, "plasmonic_quality_−ε1/ε2_at_633_nm": 0.49, "colour_CIELAB": {"L*": 82, "a*": -2, "b*": 21, "C*": 21}, "sunlight_absorbed_by_an_opaque_piece_percent": 43, "daylight_through_a_10_nm_film_percent": 42, "width_of_hyperbolic_range_eV": 0.0, "absorption_of_a_small_sphere_in_water_um2_per_um3": {"400 to 700 nm": 32, "700 to 1350 nm": 5.0}, "mean_interband_ε2_from_800_to_2500_nm": 21}, "structure": {"cell": {"a": 4.891, "c": 31.678}, "sites": [["Ba", "3a", 0, 0, 0], ["Ca", "6c", 0, 0, 0.1288], ["Ag", "6c", 0, 0, 0.4119], ["In", "6c", 0, 0, 0.2518]], "relaxed_in": "r²SCAN", "starting_structure": "a calculated one from the Alexandria database"}, "ground_state": {"method": "r²SCAN", "program": "dft", "energy_above_hull_meV_per_atom": 78, "magnetic_order": "none"}, "notes_on_the_results": {"notes": ["The free electrons' plasma energy is 3.38 eV (4.1 across c and 1.0 along c). The plasmon is given for light polarised across c, where the crystal conducts best. That polarisation's ε₁ first rises through zero at 3.43 eV, but with an ε₂ of 4.3 that is too damped to count as a plasmon. With such a loss a zero counts only if its width is under a fifth of its energy, and this one's width is 1.44 eV. The lowest zero that is sharp, or has little loss, is the plasmon at 9.32 eV.", "Up to 8 eV, the mean ε₂ of the transitions between bands has a local peak of 8.5 at 3.0 eV. For light polarised across c, the ε₂ of the transitions between bands is already over 1 at 0.3 eV, the lowest energy that is looked at, so no onset is given. A clear window, in which it stays under 1 just above the plasmon, is looked for only where the plasmon lies under 5 eV.", "At 633 nm, by axis, ε is −11 + 10i across c and 3.2 + 20i along c. Depending on the polarisation, it reflects 71% across c and 51% along c, a contrast of 20 points.", "Between 0.5 and 5 eV, a small sphere of it in water absorbs with its most prominent peak at 4.52 eV, where its cross-section for each volume is 104 μm² per μm³ and ε is −2.2 + 3.7i for the polarisation that absorbs most. The sphere's plasmon needs ε₁ near −3.5 and a small ε₂.", "From 0.55 eV to 2.07 eV, ε₁ is negative for one polarisation and positive for another, and that is the widest of several such stretches. But to count as hyperbolic it has to be larger in size than ε₂ in both, and no such range is 0.05 eV wide. Within that stretch it comes nearest at 1.63 eV, where ε is −12 + 18i across c and 17 + 24i along c."]}, "run_times": {"this_property": ["r²SCAN single point with independent-particle optics (7 atoms, 338 k-points, 169-point k-mesh for the optics, 123 bands, k·p interpolation between the k-points): 91 s on 4 vCPUs (Intel Xeon)."]}}